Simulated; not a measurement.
{"series": "the step H in the O vacancy + H on a nearby anion → the vacancy + H₂, in a cell of charge +2, at the O vacancy of amorphous InGaZnO₄ in a stack of amorphous Al₂O₃ on amorphous InGaZnO₄, by its depth at interface 2, amorphous InGaZnO₄ over amorphous Al₂O₃", "what_changes": "its depth, and with it the local bonds and strain, which differ from site to site", "about": "These values are gathered from the members' own records, and the series may have further members that aren't given here. A pair of members is compared in the methods that have both. The methods disagree on it if two put it in opposite orders, each by more than any stated margin, and it's otherwise too close to tell if one is within that margin. Signs are counted likewise. A percentage is null where the mean size is within the margin. Agreement between methods doesn't show that they're right.", "quantities": [{"quantity": "the barrier from the start, in eV", "methods_and_checks": ["Plane-wave PAW DFT, with waves that fade out about a cutoff of 510 eV and end at 561, the one k-point (¼, ¼, ¼) and 0.01 eV of Gaussian smearing. A learned potential proposed each route, and r²SCAN and HSE06 each relaxed its ends and its elastic band, unless a member's note says otherwise. The other hybrids are single points on HSE06's path, and the other functionals on r²SCAN's. Each member has its own lowest route, so the partner atoms can differ, as well as what the series changes. A route has a start and an end. Each is this route's own local minimum, with the reactants or the products side by side, and their lowest form can lie well under it. Against 10 measured activation energies of H₂'s reaction with dangling bonds and of the H's loss, with zero-point terms, HSE06 was 0.35 eV off on average (16% of their size). That missed our marks, but beat predicting no change between like cases. The others' mean misses were: HISS 0.36 eV (17%), r²SCAN 0.39 eV (18%). At the Si and Ge of a channel, its barriers counted from H₂ in the gas were on average 0.33 eV too low (21%), and its energies to free an H atom 0.48 eV too high (18%). Some of the measured barriers count from H₂ dissolved in the oxide, which could move that first error by 0.1 eV (6%) either way. Those are all in Si, SiGe, SiC or SiO₂, and no other material's, passivant's or step's energy was checked."], "members": [{"member": "at a depth of 0.7 Å (O135, which was bonded to one Al, one Ga and one In)", "note": "In HSE06 and r²SCAN an atom over 5 Å away moves by over 0.4 Å between the ends, so the energies may include a change in the stack itself. The two paths differ in whether Zn46–O92, In34–O110, Zn48–O67 and O86–Al185 change, so some of the functionals' spread may come from that.", "HSE06": 1.19, "HISS": 1.31, "r²SCAN": 1.04}, {"member": "at a depth of 1.6 Å (O109, which was bonded to two In and two Zn)", "note": "In r²SCAN the program warned that an end may lie above its minimum, which would make the barrier from it too low. In r²SCAN another route's start, with the reactants placed otherwise, lies 0.45 eV under this one's, so the barrier from there is that much higher. In r²SCAN another route's end, with the products placed otherwise, lies 0.36 eV under this one's, so the barrier from there is that much higher. The two paths differ in whether Zn52–O126, O97–Al187 and Zn52–O265 change, so some of the functionals' spread may come from that.", "HSE06": 1.27, "HISS": 1.45, "r²SCAN": 1.12}, {"member": "at a depth of 2.5 Å (O76, which was bonded to two In, one Ga and one Zn)", "note": "In HSE06 and r²SCAN the program warned that an end may lie above its minimum, which would make the barrier from it too low. In r²SCAN another route's start, with the reactants placed otherwise, lies 0.49 eV under this one's, so the barrier from there is that much higher. The two paths differ in whether Zn48–O67 changes, so some of the functionals' spread may come from that."}, {"member": "at a depth of 6.6 Å (O95, which was bonded to two Ga, one In and one Zn)", "note": "In r²SCAN another route's start, with the reactants placed otherwise, lies 1.08 eV under this one's, so the barrier from there is that much higher. The two paths differ in whether In38–O138 changes, so some of the functionals' spread may come from that.", "HSE06": 0.36, "HISS": 0.48, "r²SCAN": 0.18}]}, {"quantity": "the reverse barrier, in eV", "methods_and_checks": ["Plane-wave PAW DFT, with waves that fade out about a cutoff of 510 eV and end at 561, the one k-point (¼, ¼, ¼) and 0.01 eV of Gaussian smearing. A learned potential proposed each route, and r²SCAN and HSE06 each relaxed its ends and its elastic band, unless a member's note says otherwise. The other hybrids are single points on HSE06's path, and the other functionals on r²SCAN's. Each member has its own lowest route, so the partner atoms can differ, as well as what the series changes. A route has a start and an end. Each is this route's own local minimum, with the reactants or the products side by side, and their lowest form can lie well under it. Against 10 measured activation energies of H₂'s reaction with dangling bonds and of the H's loss, with zero-point terms, HSE06 was 0.35 eV off on average (16% of their size). That missed our marks, but beat predicting no change between like cases. The others' mean misses were: HISS 0.36 eV (17%), r²SCAN 0.39 eV (18%). At the Si and Ge of a channel, its barriers counted from H₂ in the gas were on average 0.33 eV too low (21%), and its energies to free an H atom 0.48 eV too high (18%). Some of the measured barriers count from H₂ dissolved in the oxide, which could move that first error by 0.1 eV (6%) either way. Those are all in Si, SiGe, SiC or SiO₂, and no other material's, passivant's or step's energy was checked."], "members": [{"member": "at a depth of 0.7 Å (O135, which was bonded to one Al, one Ga and one In)", "note": "In HSE06 and r²SCAN an atom over 5 Å away moves by over 0.4 Å between the ends, so the energies may include a change in the stack itself. The two paths differ in whether Zn46–O92, In34–O110, Zn48–O67 and O86–Al185 change, so some of the functionals' spread may come from that.", "HSE06": 0.28, "HISS": 0.38, "r²SCAN": 0.22}, {"member": "at a depth of 1.6 Å (O109, which was bonded to two In and two Zn)", "note": "In r²SCAN the program warned that an end may lie above its minimum, which would make the barrier from it too low. In r²SCAN another route's start, with the reactants placed otherwise, lies 0.45 eV under this one's, so the barrier from there is that much higher. In r²SCAN another route's end, with the products placed otherwise, lies 0.36 eV under this one's, so the barrier from there is that much higher. The two paths differ in whether Zn52–O126, O97–Al187 and Zn52–O265 change, so some of the functionals' spread may come from that.", "HSE06": 0.22, "HISS": 0.31, "r²SCAN": 0.08}, {"member": "at a depth of 2.5 Å (O76, which was bonded to two In, one Ga and one Zn)", "note": "In HSE06 and r²SCAN the program warned that an end may lie above its minimum, which would make the barrier from it too low. In r²SCAN another route's start, with the reactants placed otherwise, lies 0.49 eV under this one's, so the barrier from there is that much higher. The two paths differ in whether Zn48–O67 changes, so some of the functionals' spread may come from that."}, {"member": "at a depth of 6.6 Å (O95, which was bonded to two Ga, one In and one Zn)", "note": "In r²SCAN another route's start, with the reactants placed otherwise, lies 1.08 eV under this one's, so the barrier from there is that much higher. The two paths differ in whether In38–O138 changes, so some of the functionals' spread may come from that.", "r²SCAN": 0.51}]}, {"quantity": "the reaction energy, in eV", "methods_and_checks": ["Plane-wave PAW DFT, with waves that fade out about a cutoff of 510 eV and end at 561, the one k-point (¼, ¼, ¼) and 0.01 eV of Gaussian smearing. A learned potential proposed each route, and r²SCAN and HSE06 each relaxed its ends and its elastic band, unless a member's note says otherwise. The other hybrids are single points on HSE06's path, and the other functionals on r²SCAN's. Each member has its own lowest route, so the partner atoms can differ, as well as what the series changes. A route has a start and an end. Each is this route's own local minimum, with the reactants or the products side by side, and their lowest form can lie well under it. Against 10 measured activation energies of H₂'s reaction with dangling bonds and of the H's loss, with zero-point terms, HSE06 was 0.35 eV off on average (16% of their size). That missed our marks, but beat predicting no change between like cases. The others' mean misses were: HISS 0.36 eV (17%), r²SCAN 0.39 eV (18%). At the Si and Ge of a channel, its barriers counted from H₂ in the gas were on average 0.33 eV too low (21%), and its energies to free an H atom 0.48 eV too high (18%). Some of the measured barriers count from H₂ dissolved in the oxide, which could move that first error by 0.1 eV (6%) either way. Those are all in Si, SiGe, SiC or SiO₂, and no other material's, passivant's or step's energy was checked."], "members": [{"member": "at a depth of 0.7 Å (O135, which was bonded to one Al, one Ga and one In)", "note": "In HSE06 and r²SCAN an atom over 5 Å away moves by over 0.4 Å between the ends, so the energies may include a change in the stack itself. The two paths differ in whether Zn46–O92, In34–O110, Zn48–O67 and O86–Al185 change, so some of the functionals' spread may come from that."}, {"member": "at a depth of 1.6 Å (O109, which was bonded to two In and two Zn)", "note": "In r²SCAN the program warned that an end may lie above its minimum, which would make the barrier from it too low. In r²SCAN another route's start, with the reactants placed otherwise, lies 0.45 eV under this one's, so the barrier from there is that much higher. In r²SCAN another route's end, with the products placed otherwise, lies 0.36 eV under this one's, so the barrier from there is that much higher. The two paths differ in whether Zn52–O126, O97–Al187 and Zn52–O265 change, so some of the functionals' spread may come from that.", "HSE06": 1.04, "HISS": 1.13, "r²SCAN": 1.04}, {"member": "at a depth of 2.5 Å (O76, which was bonded to two In, one Ga and one Zn)", "note": "In HSE06 and r²SCAN the program warned that an end may lie above its minimum, which would make the barrier from it too low. In r²SCAN another route's start, with the reactants placed otherwise, lies 0.49 eV under this one's, so the barrier from there is that much higher. The two paths differ in whether Zn48–O67 changes, so some of the functionals' spread may come from that.", "HSE06": 0.38, "HISS": 0.46, "r²SCAN": 0.15}, {"member": "at a depth of 6.6 Å (O95, which was bonded to two Ga, one In and one Zn)", "note": "In r²SCAN another route's start, with the reactants placed otherwise, lies 1.08 eV under this one's, so the barrier from there is that much higher. The two paths differ in whether In38–O138 changes, so some of the functionals' spread may come from that.", "HSE06": -0.32, "HISS": -0.48, "r²SCAN": -0.33}]}]}